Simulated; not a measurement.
{"fragment": "cyclo[CH(O)CHCHCHCHCH]", "formula": "C6H6O", "face": "Ru(10-15)", "about": "Part of a network of reactions for the thermal atomic layer deposition of Ru on itself. The slab was cut from the crystal at rev-vdW-DF2's lattice (a = 2.711, c = 4.276 Å), and is 7.2 Å thick, with its lowest 50% of atoms held. It has narrow (0001) terraces, between steps of both close-packed sorts. In rev-vdW-DF2's tests of this slab with Cl, CO and an adatom, a finer k-mesh than the energies' moved an energy of adsorption by up to 0.01 eV (0.6%), a wider cell (where the site was the same) by 0.01 eV (0.6%), and more held layers by 0.13 eV (7.0%), where the percentages are of those energies' mean size.", "method": "Plane-wave PAW DFT. rev-vdW-DF2 made the structures and vibrations, from starts that learned potentials proposed, and r²SCAN+rVV10, optB88-vdW and RPBE are single points on those structures. optB88-vdW is close kin to rev-vdW-DF2, so their agreement shows little, and RPBE has no dispersion, so it binds large fragments too weakly. A star marks what is adsorbed. Each fragment is alone in its cell on a clean face, where a film that grows is crowded and rough. Energies are electronic, with no zero-point energy unless they say so. The slab is Ru80, with its lowest 40 atoms held, in a cell of 1.35 nm² by 25 Å, with a dipole correction. Its k-mesh is 2×2 shifted for structures and 3×3 for energies, which are extrapolated from a Gaussian smearing of 0.2 eV. Each energy had a search for lower electronic states. rev-vdW-DF2's also tested for a magnet, and the other methods have spin only where it found one. Free molecules and solids were relaxed in rev-vdW-DF2 too, in cells and meshes of their own, and each method has one cutoff for them and the slab. Atoms count as bonded within 1.22 times the sum of their covalent radii plus 0.1 Å, and hollows of different stacking aren't told apart. Wavenumbers are with the slab held still, so by the reduced mass the stretch of a bond to one of its atoms is too low, by up to about half where that atom is much the lighter.", "search": "The learned potential PET-MAD relaxed 112 starts, which were made by docking it at random sites. It then tried 96 changes to the lowest. Another learned potential relaxed 144 more starts. DFT relaxed 5 of the proposed structures.", "known_errors": ["Against 9 binding energies of H, O and small molecules on Ru, Rh and Ir, derived from measurements, the mean absolute error was 0.33 eV (29% of the mean size) in rev-vdW-DF2, 0.49 (43%) in r²SCAN+rVV10, 0.33 (29%) in optB88-vdW and 0.29 (25%) in RPBE. In rev-vdW-DF2, all of them were too strong. RPBE's error is mostly that of NH₃ and two alkanes, which it binds too weakly or not at all. In rev-vdW-DF2, 7 differences between them of over 0.2 eV (0.61 on average) were 25% off, and 100% had the right sign. So rev-vdW-DF2 missed our pass mark (0.2 eV and 25%, with differences under 50% off and 85% right in sign). Trends between faces are barely tested. No measured case had a halogen, a precursor or a large ligand, or was on Mo or a compound.", "A random 75 early fragments were searched again, about three times as hard and from another seed. In rev-vdW-DF2 that found a state over 0.1 eV lower (3% of a mean formation energy) in 6 of them, by at most 0.8 eV. The larger ones among them had had about 50 to 65 starts on PET-MAD, where later ones have 112."], "first_starts_that_became_something_else_on_PET-MAD": {"cyclo[C(O)CHCHCHCHCH]* + H*": 19, "cyclo[CCHCH(O)CHCHCH]* + H*": 5, "CHCHCHCHCHCHO*": 5, "cyclo[CCH(O)CHCHCHCH]* + H*": 4, "others": 10}, "formation_energy_eV": {"reaction": "H2O(g) + 6 CH4(g) → cyclo[CH(O)CHCHCHCHCH]* + 10 H2(g)", "rev-vdW-DF2": 4.41, "r²SCAN+rVV10": 5.01, "optB88-vdW": 4.47, "RPBE": 7.07, "range": "2.66 eV, 51% of their mean size (0.60 eV without RPBE)", "signs": "agree"}, "in_rev-vdW-DF2": {"bonded": "O to 1 Ru; C to 1 Ru (×5)", "bonds_to_the_slab_Å": {"O1–Ru(s)": [1.93], "C4–Ru(s)": [2.18], "C6–Ru(s)": [2.54], "C8–Ru(s)": [2.19], "C10–Ru(s)": [2.34], "C12–Ru(s)": [2.12]}, "own_bonds_Å": {"O1–C2": 1.43, "C2–C4": 1.52, "C4–C6": 1.43, "C6–C8": 1.44, "C8–C10": 1.46, "C2–C12": 1.52, "C10–C12": 1.44}, "bader_charge_e": -0.81, "bader_charges_e": {"O1": -0.94, "C2": 0.53, "C4": -0.13, "C6": -0.1, "C8": -0.11, "C10": -0.14, "C12": -0.13}, "work_function_eV": {"clean": 4.87, "with_it": 4.54}, "d_band_centre_of_the_bonded_atoms_when_clean_eV": -1.45, "largest_move_of_a_slab_atom_Å": 0.13, "wavenumbers_cm-1": "84 118 120 270 302 368 380 455 463 483 527 562 642 747 776 782 814 855 883 906 933 937 988 1050 1086 1112 1237 1255 1265 1325 1344 1365 1397 2816 2897 2957 3012 3013 3059", "poses_and_their_eV_above_it_on_the_structures_mesh": [["O to 1 Ru; C to 1 Ru (×5)", 0.0], ["O to 2 Ru; C to 1 Ru (×5)", 0.01], ["O to 2 Ru; C to 1 Ru (×5)", 0.08], ["O to 1 Ru; C to 1 Ru (×4)", 0.14], ["O to 2 Ru; C to 2 Ru; H to 1 Ru; C to 1 Ru (×4)", 0.42]], "structure_Å": "O1 0.00 0.00 1.90; C2 0.87 -1.07 2.26; H3 1.11 -0.92 3.33; C4 2.16 -1.01 1.45; H5 2.77 -0.13 1.64; C6 2.89 -2.23 1.23; H7 3.98 -2.17 1.13; C8 2.32 -3.53 1.44; H9 2.99 -4.35 1.73; C10 0.91 -3.60 1.81; H11 0.54 -4.55 2.22; C12 0.16 -2.40 2.07; H13 -0.78 -2.50 2.63; Ru(s) -0.52 0.08 0.04; Ru(s) 1.76 -1.03 -0.70; Ru(s) 2.06 -3.73 -0.73; Ru(s) -0.28 -2.68 0.01"}, "run_times": ["a search for a fragment's poses with the learned potential PET-MAD (93 atoms): 620 s on 16 vCPUs (AMD EPYC).", "relaxations with a learned potential, and not DFT (93 atoms): 28 s on one shared H100.", "rev-vdW-DF2 relaxation of a slab, 6 runs (80 to 93 atoms): 45 to 508 s each on 16 vCPUs (AMD EPYC, Intel Xeon).", "rev-vdW-DF2 single point on a slab, with a search for lower electronic states, 4 runs (80 to 93 atoms): 31 to 1,050 s each on 16 vCPUs (AMD EPYC, Intel Xeon).", "r²SCAN+rVV10 single point on a slab, with a search for lower electronic states, 2 runs (80 to 93 atoms): 170 to 373 s each on 16 vCPUs (AMD EPYC, Intel Xeon).", "optB88-vdW single point on a slab, with a search for lower electronic states, 2 runs (80 to 93 atoms): 45 to 76 s each on 16 vCPUs (AMD EPYC).", "RPBE single point on a slab, with a search for lower electronic states, 2 runs (80 to 93 atoms): 39 to 62 s each on 16 vCPUs (AMD EPYC).", "rev-vdW-DF2 force constants of an adsorbate by finite differences in the DFT code, 3 runs (93 atoms): 596 to 962 s each on 16 vCPUs (AMD EPYC, Intel Xeon)."]}